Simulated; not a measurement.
{"material": "amorphous B₀.₆Y₀.₄O₀.₉₁N₀.₃₉ on 4H-SiC", "family": "amorphous insulators on GaN and silicon carbide", "design": {"channel": "4H-SiC", "host": "B", "guest": "Y", "share": 0.4, "nitrogen": 0.3}, "what": "one periodic stack of amorphous B₀.₆Y₀.₄O₀.₉₁N₀.₃₉ and 4H-SiC(0001), with two interfaces", "formula": "Y20B30C120H24N22O54Si120", "method": "Quenched from the melt with the learned potential PET-MAD, and partly relaxed in r²SCAN with the channel's inner planes held. The barriers use this stack's line-up, HSE06 edges for the channel, and dielectric-dependent PBE0 edges for the vibrating glass. The channel is two mirrored halves, whose backs are capped with hydrogen and face each other across a gap.", "check_against_measurements": {"summary": "Barriers for holes were compared with 18 photoemission values from three groups, mostly of simple oxides on GaN. A change of insulator within one group's values was 0.63 eV off, against 1.03 eV for predicting no change, but among the metal oxides alone it was hardly better than predicting no change. Barriers for electrons failed the same check (1.6 eV off, no better than no change), and oxynitrides, the interface's own dipole and the other properties are unchecked.", "properties": {"barrier for holes": {"bar": "missed, with an error in a change of 0.63 eV, where 0.5 was allowed and predicting no change gives 1.03", "least_change_taken_as_resolved": "0.65 eV"}}, "failed": {"barrier for electrons": "an error in a change of 1.63 eV, against a bar of 0.50 and 1.60 for predicting no change"}}, "known_limit": "Against 12 measured cases on GaN and SiC, ten of this method's conduction edges were within about 0.8 eV, as often high as low. MgO's was about 3 eV too low, and that of an oxide of Al and Ti 1.5 eV too high. So a change in the barrier for electrons between insulators was no better than predicting none.", "caveats": ["By our own rule, a cell is partly crystallised if its cations' strongest Bragg peak is over half a perfect crystal's. Glassy ones have 0.15 to 0.4 of it, and some lie between.", "The hybrid's gaps of these glasses can miss those of real films by about 2 eV either way. Silica's is 9.9 eV against a measured 8.9 (Afanas'ev and Stesmans, 2000), and MgO's barriers on GaN are 2.3 eV for holes and 0.1 for electrons, against a measured 1.2 and 2.8 (Supardan and colleagues, 2019)."], "quench_ps": 13.8, "partly_crystallised": false, "strongest_bragg_peak_of_the_cations": 0.161, "barriers_ev": {"electrons": 1.242, "holes": 1.236}, "r2scan_gap_at_one_k_point_ev": 1.541, "largest_force_left_ev_angstrom": 0.513, "structure_from_learned_potential": {"lattice_angstrom": [[9.228, 5.328, 0.0], [-9.228, 5.328, 0.0], [0.0, 0.0, 46.775]], "sites_fractional": [["Si", 0.9992, 0.5063, 0.5871], ["Si", 0.169, 0.8331, 0.5856], ["Si", 0.0062, 0.0042, 0.5854], ["Si", 0.1685, 0.336, 0.5861], ["Si", 0.3306, 0.6663, 0.5856], ["Si", 0.328, 0.1651, 0.5844], ["Si", 0.4997, 0.5002, 0.5848], ["Si", 0.6625, 0.8372, 0.5854], ["Si", 0.5008, 0.0022, 0.5847], ["Si", 0.6628, 0.3391, 0.5867], ["Si", 0.8359, 0.6731, 0.5881], ["Si", 0.8327, 0.1691, 0.587], ["C", 0.1657, 0.6662, 0.572], ["C", 0.3347, 0.0017, 0.5721], ["C", 0.1665, 0.1703, 0.5712], ["C", 0.3351, 0.5018, 0.5724], ["C", 0.4975, 0.8347, 0.5716], ["C", 0.4967, 0.3332, 0.5723], ["C", 0.6664, 0.6702, 0.5738], ["C", 0.834, 0.0014, 0.5738], ["C", 0.6667, 0.1723, 0.5735], ["C", 0.831, 0.5033, 0.5736], ["C", 0.0015, 0.8353, 0.5725], ["C", 0.9997, 0.3369, 0.5735], ["Si", 0.1661, 0.6661, 0.532], ["Si", 0.3334, 0.9999, 0.5318], ["Si", 0.1664, 0.1673, 0.5315], ["Si", 0.3335, 0.5001, 0.532], ["Si", 0.4992, 0.8333, 0.5316], ["Si", 0.4993, 0.3331, 0.5318], ["Si", 0.667, 0.6676, 0.5325], ["Si", 0.8337, 0.0003, 0.5325], ["Si", 0.6671, 0.1684, 0.5324], ["Si", 0.8332, 0.5006, 0.5327], ["Si", 1.0, 0.8332, 0.5323], ["Si", 0.9998, 0.3341, 0.5327], ["C", 0.1667, 0.5, 0.5187], ["C", 0.3333, 0.8333, 0.5187], ["C", 0.1667, 1.0, 0.5187], ["C", 0.3333, 0.3333, 0.5187], ["C", 0.5, 0.6667, 0.5187], ["C", 0.5, 0.1667, 0.5187], ["C", 0.6667, 0.5, 0.5187], ["C", 0.8333, 0.8333, 0.5187], ["C", 0.6667, 1.0, 0.5187], ["C", 0.8333, 0.3333, 0.5187], ["C", 0.0, 0.6667, 0.5187], ["C", 0.0, 0.1667, 0.5187], ["Si", 0.1667, 0.5, 0.4782], ["Si", 0.3333, 0.8333, 0.4782], ["Si", 0.1667, 1.0, 0.4782], ["Si", 0.3333, 0.3333, 0.4782], ["Si", 0.5, 0.6667, 0.4782], ["Si", 0.5, 0.1667, 0.4782], ["Si", 0.6667, 0.5, 0.4782], ["Si", 0.8333, 0.8333, 0.4782], ["Si", 0.6667, 1.0, 0.4782], ["Si", 0.8333, 0.3333, 0.4782], ["Si", 0.0, 0.6667, 0.4782], ["Si", 0.0, 0.1667, 0.4782], ["C", 0.1667, 0.6667, 0.4647], ["C", 0.3333, 0.0, 0.4647], ["C", 0.1667, 0.1667, 0.4647], ["C", 0.3333, 0.5, 0.4647], ["C", 0.5, 0.8333, 0.4647], ["C", 0.5, 0.3333, 0.4647], ["C", 0.6667, 0.6667, 0.4647], ["C", 0.8333, 0.0, 0.4647], ["C", 0.6667, 0.1667, 0.4647], ["C", 0.8333, 0.5, 0.4647], ["C", 0.0, 0.8333, 0.4647], ["C", 0.0, 0.3333, 0.4647], ["Si", 0.1667, 0.6667, 0.4244], ["Si", 0.3333, 0.0, 0.4244], ["Si", 0.1667, 0.1667, 0.4244], ["Si", 0.3333, 0.5, 0.4244], ["Si", 0.5, 0.8333, 0.4244], ["Si", 0.5, 0.3333, 0.4244], ["Si", 0.6667, 0.6667, 0.4244], ["Si", 0.8333, 0.0, 0.4244], ["Si", 0.6667, 0.1667, 0.4244], ["Si", 0.8333, 0.5, 0.4244], ["Si", 0.0, 0.8333, 0.4244], ["Si", 0.0, 0.3333, 0.4244], ["C", 1.0, 0.5, 0.411], ["C", 0.1667, 0.8333, 0.411], ["C", 0.0, 0.0, 0.411], ["C", 0.1667, 0.3333, 0.411], ["C", 0.3333, 0.6667, 0.411], ["C", 0.3333, 0.1667, 0.411], ["C", 0.5, 0.5, 0.411], ["C", 0.6667, 0.8333, 0.411], ["C", 0.5, 1.0, 0.411], ["C", 0.6667, 0.3333, 0.411], ["C", 0.8333, 0.6667, 0.411], ["C", 0.8333, 0.1667, 0.411], ["Si", 1.0, 0.5, 0.3706], ["Si", 0.1667, 0.8333, 0.3706], ["Si", 0.0, 0.0, 0.3706], ["Si", 0.1667, 0.3333, 0.3706], ["Si", 0.3333, 0.6667, 0.3706], ["Si", 0.3333, 0.1667, 0.3706], ["Si", 0.5, 0.5, 0.3706], ["Si", 0.6667, 0.8333, 0.3706], ["Si", 0.5, 1.0, 0.3706], ["Si", 0.6667, 0.3333, 0.3706], ["Si", 0.8333, 0.6667, 0.3706], ["Si", 0.8333, 0.1667, 0.3706], ["C", 0.1667, 0.6667, 0.3571], ["C", 0.3333, 0.0, 0.3571], ["C", 0.1667, 0.1667, 0.3571], ["C", 0.3333, 0.5, 0.3571], ["C", 0.5, 0.8333, 0.3571], ["C", 0.5, 0.3333, 0.3571], ["C", 0.6667, 0.6667, 0.3571], ["C", 0.8333, 0.0, 0.3571], ["C", 0.6667, 0.1667, 0.3571], ["C", 0.8333, 0.5, 0.3571], ["C", 0.0, 0.8333, 0.3571], ["C", 0.0, 0.3333, 0.3571], ["H", 0.1667, 0.6667, 0.3342], ["H", 0.3333, 0.0, 0.3342], ["H", 0.1667, 0.1667, 0.3342], ["H", 0.3333, 0.5, 0.3342], ["H", 0.5, 0.8333, 0.3342], ["H", 0.5, 0.3333, 0.3342], ["H", 0.6667, 0.6667, 0.3342], ["H", 0.8333, 0.0, 0.3342], ["H", 0.6667, 0.1667, 0.3342], ["H", 0.8333, 0.5, 0.3342], ["H", 0.0, 0.8333, 0.3342], ["H", 0.0, 0.3333, 0.3342], ["Si", 0.9958, 0.5013, 0.0], ["Si", 0.1658, 0.8363, 0.997], ["Si", 0.9992, 0.0008, 0.0076], ["Si", 0.1588, 0.3367, 0.0014], ["Si", 0.3367, 0.6732, 0.0002], ["Si", 0.3333, 0.1715, 0.9976], ["Si", 0.4981, 0.4987, 0.9988], ["Si", 0.6626, 0.8303, 0.0007], ["Si", 0.5046, 0.0019, 0.9997], ["Si", 0.667, 0.3327, 0.9993], ["Si", 0.8325, 0.6729, 0.9986], ["Si", 0.8363, 0.1712, 0.0002], ["C", 0.166, 0.6702, 0.0124], ["C", 0.3344, 0.0026, 0.0107], ["C", 0.1657, 0.1704, 0.0132], ["C", 0.331, 0.5005, 0.0125], ["C", 0.5015, 0.8367, 0.0151], ["C", 0.4989, 0.3333, 0.0129], ["C", 0.6634, 0.666, 0.0134], ["C", 0.831, 0.999, 0.0132], ["C", 0.6679, 0.1668, 0.0133], ["C", 0.8312, 0.5036, 0.013], ["C", 0.0028, 0.8356, 0.0138], ["C", 0.9972, 0.3364, 0.0151], ["Si", 0.1667, 0.6677, 0.0531], ["Si", 0.3339, 0.0003, 0.0526], ["Si", 0.1675, 0.168, 0.0545], ["Si", 0.3332, 0.5005, 0.0535], ["Si", 0.4999, 0.8337, 0.0545], ["Si", 0.5002, 0.3334, 0.0532], ["Si", 0.6654, 0.6655, 0.0536], ["Si", 0.832, 0.9996, 0.0546], ["Si", 0.6667, 0.1669, 0.0537], ["Si", 0.8325, 0.5005, 0.0533], ["Si", 0.0008, 0.8326, 0.0544], ["Si", 0.9994, 0.3346, 0.0545], ["C", 0.1667, 0.5, 0.0672], ["C", 0.3333, 0.8333, 0.0672], ["C", 0.1667, 1.0, 0.0672], ["C", 0.3333, 0.3333, 0.0672], ["C", 0.5, 0.6667, 0.0672], ["C", 0.5, 0.1667, 0.0672], ["C", 0.6667, 0.5, 0.0672], ["C", 0.8333, 0.8333, 0.0672], ["C", 0.6667, 1.0, 0.0672], ["C", 0.8333, 0.3333, 0.0672], ["C", 0.0, 0.6667, 0.0672], ["C", 0.0, 0.1667, 0.0672], ["Si", 0.1667, 0.5, 0.1077], ["Si", 0.3333, 0.8333, 0.1077], ["Si", 0.1667, 1.0, 0.1077], ["Si", 0.3333, 0.3333, 0.1077], ["Si", 0.5, 0.6667, 0.1077], ["Si", 0.5, 0.1667, 0.1077], ["Si", 0.6667, 0.5, 0.1077], ["Si", 0.8333, 0.8333, 0.1077], ["Si", 0.6667, 1.0, 0.1077], ["Si", 0.8333, 0.3333, 0.1077], ["Si", 0.0, 0.6667, 0.1077], ["Si", 0.0, 0.1667, 0.1077], ["C", 0.1667, 0.6667, 0.1211], ["C", 0.3333, 0.0, 0.1211], ["C", 0.1667, 0.1667, 0.1211], ["C", 0.3333, 0.5, 0.1211], ["C", 0.5, 0.8333, 0.1211], ["C", 0.5, 0.3333, 0.1211], ["C", 0.6667, 0.6667, 0.1211], ["C", 0.8333, 0.0, 0.1211], ["C", 0.6667, 0.1667, 0.1211], ["C", 0.8333, 0.5, 0.1211], ["C", 0.0, 0.8333, 0.1211], ["C", 0.0, 0.3333, 0.1211], ["Si", 0.1667, 0.6667, 0.1615], ["Si", 0.3333, 0.0, 0.1615], ["Si", 0.1667, 0.1667, 0.1615], ["Si", 0.3333, 0.5, 0.1615], ["Si", 0.5, 0.8333, 0.1615], ["Si", 0.5, 0.3333, 0.1615], ["Si", 0.6667, 0.6667, 0.1615], ["Si", 0.8333, 0.0, 0.1615], ["Si", 0.6667, 0.1667, 0.1615], ["Si", 0.8333, 0.5, 0.1615], ["Si", 0.0, 0.8333, 0.1615], ["Si", 0.0, 0.3333, 0.1615], ["C", 1.0, 0.5, 0.1748], ["C", 0.1667, 0.8333, 0.1748], ["C", 0.0, 0.0, 0.1748], ["C", 0.1667, 0.3333, 0.1748], ["C", 0.3333, 0.6667, 0.1748], ["C", 0.3333, 0.1667, 0.1748], ["C", 0.5, 0.5, 0.1748], ["C", 0.6667, 0.8333, 0.1748], ["C", 0.5, 1.0, 0.1748], ["C", 0.6667, 0.3333, 0.1748], ["C", 0.8333, 0.6667, 0.1748], ["C", 0.8333, 0.1667, 0.1748], ["Si", 1.0, 0.5, 0.2153], ["Si", 0.1667, 0.8333, 0.2153], ["Si", 0.0, 0.0, 0.2153], ["Si", 0.1667, 0.3333, 0.2153], ["Si", 0.3333, 0.6667, 0.2153], ["Si", 0.3333, 0.1667, 0.2153], ["Si", 0.5, 0.5, 0.2153], ["Si", 0.6667, 0.8333, 0.2153], ["Si", 0.5, 1.0, 0.2153], ["Si", 0.6667, 0.3333, 0.2153], ["Si", 0.8333, 0.6667, 0.2153], ["Si", 0.8333, 0.1667, 0.2153], ["C", 0.1667, 0.6667, 0.2288], ["C", 0.3333, 0.0, 0.2288], ["C", 0.1667, 0.1667, 0.2288], ["C", 0.3333, 0.5, 0.2288], ["C", 0.5, 0.8333, 0.2288], ["C", 0.5, 0.3333, 0.2288], ["C", 0.6667, 0.6667, 0.2288], ["C", 0.8333, 0.0, 0.2288], ["C", 0.6667, 0.1667, 0.2288], ["C", 0.8333, 0.5, 0.2288], ["C", 0.0, 0.8333, 0.2288], ["C", 0.0, 0.3333, 0.2288], ["H", 0.1667, 0.6667, 0.2517], ["H", 0.3333, 0.0, 0.2517], ["H", 0.1667, 0.1667, 0.2517], ["H", 0.3333, 0.5, 0.2517], ["H", 0.5, 0.8333, 0.2517], ["H", 0.5, 0.3333, 0.2517], ["H", 0.6667, 0.6667, 0.2517], ["H", 0.8333, 0.0, 0.2517], ["H", 0.6667, 0.1667, 0.2517], ["H", 0.8333, 0.5, 0.2517], ["H", 0.0, 0.8333, 0.2517], ["H", 0.0, 0.3333, 0.2517], ["N", 0.0306, 0.3468, 0.8689], ["O", 0.9473, 0.4353, 0.6919], ["B", 0.3221, 0.6443, 0.894], ["O", 0.3343, 0.6602, 0.6203], ["B", 0.9745, 0.1194, 0.914], ["N", 0.8352, 0.7009, 0.9635], ["N", 0.6352, 0.7447, 0.7322], ["B", 0.9399, 0.3507, 0.8503], ["O", 0.1041, 0.1193, 0.9168], ["N", 0.8579, 0.5934, 0.7086], ["Y", 0.9112, 0.2655, 0.7822], ["N", 0.8331, 0.1741, 0.7059], ["Y", 0.9644, 0.8609, 0.932], ["B", 0.1854, 0.2754, 0.6903], ["Y", 0.5799, 0.9114, 0.7511], ["B", 0.9299, 0.7457, 0.7141], ["Y", 0.3667, 0.9585, 0.8629], ["O", 0.4993, 0.5823, 0.8305], ["N", 0.6818, 0.5698, 0.7958], ["B", 0.2131, 0.0965, 0.723], ["O", 0.0417, 0.0185, 0.6201], ["B", 0.7016, 0.1836, 0.7111], ["N", 0.9738, 0.858, 0.6934], ["O", 0.0802, 0.7397, 0.8071], ["O", 0.4624, 0.6888, 0.8882], ["N", 0.8415, 0.9958, 0.9076], ["N", 0.2463, 0.222, 0.845], ["B", 0.5866, 0.5761, 0.8126], ["O", 0.9203, 0.8738, 0.8493], ["O", 0.2528, 0.0582, 0.8069], ["O", 0.5982, 0.0255, 0.8788], ["O", 0.0613, 0.4289, 0.7505], ["O", 0.6361, 0.8348, 0.9657], ["O", 0.1744, 0.3412, 0.6207], ["B", 0.4317, 0.0493, 0.7305], ["O", 0.9993, 0.5155, 0.6224], ["O", 0.8286, 0.1662, 0.6216], ["N", 0.1259, 0.1277, 0.7006], ["Y", 0.3032, 0.3332, 0.9341], ["O", 0.1249, 0.6742, 0.7503], ["B", 0.5729, 0.4192, 0.6357], ["O", 0.7166, 0.3268, 0.7136], ["B", 0.5258, 0.6396, 0.7151], ["B", 0.4719, 0.415, 0.6861], ["O", 0.6622, 0.3026, 0.9063], ["O", 0.1333, 0.3304, 0.9656], ["O", 0.149, 0.8326, 0.962], ["B", 0.6408, 0.0098, 0.8524], ["N", 0.105, 0.3483, 0.6896], ["Y", 0.6828, 0.4993, 0.9392], ["N", 0.9892, 0.2705, 0.9199], ["B", 0.3433, 0.2164, 0.8617], ["O", 0.5145, 0.9949, 0.6204], ["B", 0.4579, 0.8667, 0.8128], ["B", 0.8358, 0.4546, 0.7045], ["O", 0.3294, 0.3511, 0.6797], ["B", 0.5679, 0.9167, 0.6341], ["Y", 0.8644, 0.5543, 0.8145], ["B", 0.0853, 0.3839, 0.8989], ["Y", 0.7078, 0.5821, 0.7467], ["O", 0.8045, 0.0574, 0.7624], ["B", 0.9572, 0.3022, 0.6986], ["O", 0.1789, 0.8322, 0.6197], ["B", 0.5374, 0.2946, 0.8967], ["O", 0.528, 0.8778, 0.6614], ["Y", 0.9919, 0.1053, 0.8518], ["O", 0.8478, 0.3479, 0.8321], ["B", 0.089, 0.9936, 0.6835], ["Y", 0.1724, 0.9024, 0.7701], ["Y", 0.7214, 0.1432, 0.9251], ["Y", 0.1673, 0.6509, 0.9403], ["B", 0.8836, 0.6435, 0.8893], ["N", 0.1244, 0.8586, 0.8731], ["O", 0.8394, 0.6793, 0.6226], ["N", 0.1751, 0.9987, 0.6601], ["Y", 0.0191, 0.7372, 0.6527], ["O", 0.6679, 0.3216, 0.965], ["O", 0.494, 0.3856, 0.9085], ["O", 0.5686, 0.4246, 0.6655], ["N", 0.3337, 0.0813, 0.7153], ["Y", 0.002, 0.3379, 0.6431], ["O", 0.2092, 0.7512, 0.6809], ["B", 0.9939, 0.271, 0.9518], ["O", 0.9268, 0.7842, 0.7435], ["O", 0.5441, 0.9935, 0.8295], ["Y", 0.2539, 0.429, 0.8241], ["N", 0.221, 0.5011, 0.9069], ["O", 0.0293, 0.2382, 0.8146], ["O", 0.8978, 0.6442, 0.8589], ["O", 0.3079, 0.1481, 0.6196], ["O", 0.9983, 0.4952, 0.9655], ["O", 0.0058, 0.6416, 0.9029], ["O", 0.6378, 0.3536, 0.6223], ["O", 0.3967, 0.9711, 0.7561], ["Y", 0.3728, 0.9721, 0.6732], ["Y", 0.1848, 0.5881, 0.7102], ["B", 0.2764, 0.1914, 0.812], ["O", 0.4122, 0.6386, 0.7006], ["B", 0.1365, 0.7458, 0.8878], ["N", 0.8599, 0.1814, 0.9645], ["O", 0.4925, 0.4886, 0.9638], ["O", 0.5253, 0.9796, 0.9636], ["O", 0.4975, 0.8124, 0.7923], ["N", 0.5601, 0.062, 0.7162], ["B", 0.9905, 0.8079, 0.8588], ["B", 0.5062, 0.8354, 0.9625], ["B", 0.1775, 0.6952, 0.8138], ["O", 0.8967, 0.4841, 0.7727], ["O", 0.5111, 0.4923, 0.6216], ["O", 0.6353, 0.8446, 0.6211], ["N", 0.2699, 0.7504, 0.8917], ["O", 0.5283, 0.5005, 0.7107], ["N", 0.4394, 0.1934, 0.8751], ["N", 0.3673, 0.71, 0.9643], ["B", 0.1751, 0.0565, 0.6329], ["O", 0.7516, 0.9882, 0.8466], ["N", 0.7927, 0.6792, 0.903], ["Y", 0.6935, 0.8018, 0.8802], ["O", 0.1375, 0.0658, 0.7484], ["B", 0.0294, 0.5354, 0.7586], ["Y", 0.4591, 0.6469, 0.6516], ["Y", 0.9084, 0.9917, 0.7278], ["O", 0.3141, 0.1822, 0.9638], ["O", 0.3181, 0.3105, 0.7961], ["O", 0.3146, 0.8103, 0.8225], ["O", 0.1461, 0.5574, 0.8139]]}, "structure_after_r2scan": {"lattice_angstrom": [[9.228, 5.328, 0.0], [-9.228, 5.328, 0.0], [0.0, 0.0, 46.775]], "sites_fractional": [["Si", 0.9997, 0.5052, 0.5869], ["Si", 0.1699, 0.8325, 0.5849], ["Si", 0.0082, 0.0032, 0.586], ["Si", 0.1691, 0.3348, 0.5859], ["Si", 0.3321, 0.6658, 0.5857], ["Si", 0.3288, 0.1641, 0.5846], ["Si", 0.5002, 0.5001, 0.5844], ["Si", 0.6643, 0.8383, 0.585], ["Si", 0.501, 0.002, 0.5845], ["Si", 0.6629, 0.3387, 0.5867], ["Si", 0.8363, 0.6724, 0.5878], ["Si", 0.8331, 0.1685, 0.5868], ["C", 0.1668, 0.6651, 0.5719], ["C", 0.3355, 0.0016, 0.5718], ["C", 0.1672, 0.1693, 0.5713], ["C", 0.3352, 0.5011, 0.5722], ["C", 0.4983, 0.8346, 0.5715], ["C", 0.497, 0.3326, 0.5723], ["C", 0.667, 0.6705, 0.5736], ["C", 0.8362, 0.0016, 0.5738], ["C", 0.6671, 0.1721, 0.5734], ["C", 0.8314, 0.5024, 0.5736], ["C", 0.0018, 0.8348, 0.5723], ["C", 0.0002, 0.3363, 0.5734], ["Si", 0.1664, 0.6658, 0.532], ["Si", 0.3337, 0.0, 0.5318], ["Si", 0.1665, 0.167, 0.5317], ["Si", 0.3334, 0.5, 0.532], ["Si", 0.4991, 0.8331, 0.5317], ["Si", 0.4991, 0.3327, 0.5318], ["Si", 0.6671, 0.6678, 0.5324], ["Si", 0.8344, 0.0003, 0.5326], ["Si", 0.6671, 0.1686, 0.5324], ["Si", 0.8331, 0.5003, 0.5327], ["Si", 1.0, 0.8332, 0.5323], ["Si", 0.9999, 0.334, 0.5327], ["C", 0.1667, 0.5, 0.5187], ["C", 0.3333, 0.8333, 0.5187], ["C", 0.1667, 1.0, 0.5187], ["C", 0.3333, 0.3333, 0.5187], ["C", 0.5, 0.6667, 0.5187], ["C", 0.5, 0.1667, 0.5187], ["C", 0.6667, 0.5, 0.5187], ["C", 0.8333, 0.8333, 0.5187], ["C", 0.6667, 1.0, 0.5187], ["C", 0.8333, 0.3333, 0.5187], ["C", 0.0, 0.6667, 0.5187], ["C", 0.0, 0.1667, 0.5187], ["Si", 0.1667, 0.5, 0.4782], ["Si", 0.3333, 0.8333, 0.4782], ["Si", 0.1667, 1.0, 0.4782], ["Si", 0.3333, 0.3333, 0.4782], ["Si", 0.5, 0.6667, 0.4782], ["Si", 0.5, 0.1667, 0.4782], ["Si", 0.6667, 0.5, 0.4782], ["Si", 0.8333, 0.8333, 0.4782], ["Si", 0.6667, 1.0, 0.4782], ["Si", 0.8333, 0.3333, 0.4782], ["Si", 0.0, 0.6667, 0.4782], ["Si", 0.0, 0.1667, 0.4782], ["C", 0.1667, 0.6667, 0.4647], ["C", 0.3333, 0.0, 0.4647], ["C", 0.1667, 0.1667, 0.4647], ["C", 0.3333, 0.5, 0.4647], ["C", 0.5, 0.8333, 0.4647], ["C", 0.5, 0.3333, 0.4647], ["C", 0.6667, 0.6667, 0.4647], ["C", 0.8333, 0.0, 0.4647], ["C", 0.6667, 0.1667, 0.4647], ["C", 0.8333, 0.5, 0.4647], ["C", 0.0, 0.8333, 0.4647], ["C", 0.0, 0.3333, 0.4647], ["Si", 0.1667, 0.6667, 0.4244], ["Si", 0.3333, 0.0, 0.4244], ["Si", 0.1667, 0.1667, 0.4244], ["Si", 0.3333, 0.5, 0.4244], ["Si", 0.5, 0.8333, 0.4244], ["Si", 0.5, 0.3333, 0.4244], ["Si", 0.6667, 0.6667, 0.4244], ["Si", 0.8333, 0.0, 0.4244], ["Si", 0.6667, 0.1667, 0.4244], ["Si", 0.8333, 0.5, 0.4244], ["Si", 0.0, 0.8333, 0.4244], ["Si", 0.0, 0.3333, 0.4244], ["C", 1.0, 0.5, 0.411], ["C", 0.1667, 0.8333, 0.411], ["C", 0.0, 0.0, 0.411], ["C", 0.1667, 0.3333, 0.411], ["C", 0.3333, 0.6667, 0.411], ["C", 0.3333, 0.1667, 0.411], ["C", 0.5, 0.5, 0.411], ["C", 0.6667, 0.8333, 0.411], ["C", 0.5, 1.0, 0.411], ["C", 0.6667, 0.3333, 0.411], ["C", 0.8333, 0.6667, 0.411], ["C", 0.8333, 0.1667, 0.411], ["Si", 1.0, 0.5, 0.3706], ["Si", 0.1667, 0.8333, 0.3706], ["Si", 0.0, 0.0, 0.3706], ["Si", 0.1667, 0.3333, 0.3706], ["Si", 0.3333, 0.6667, 0.3706], ["Si", 0.3333, 0.1667, 0.3706], ["Si", 0.5, 0.5, 0.3706], ["Si", 0.6667, 0.8333, 0.3706], ["Si", 0.5, 1.0, 0.3706], ["Si", 0.6667, 0.3333, 0.3706], ["Si", 0.8333, 0.6667, 0.3706], ["Si", 0.8333, 0.1667, 0.3706], ["C", 0.1667, 0.6667, 0.3571], ["C", 0.3333, 0.0, 0.3571], ["C", 0.1667, 0.1667, 0.3571], ["C", 0.3333, 0.5, 0.3571], ["C", 0.5, 0.8333, 0.3571], ["C", 0.5, 0.3333, 0.3571], ["C", 0.6667, 0.6667, 0.3571], ["C", 0.8333, 0.0, 0.3571], ["C", 0.6667, 0.1667, 0.3571], ["C", 0.8333, 0.5, 0.3571], ["C", 0.0, 0.8333, 0.3571], ["C", 0.0, 0.3333, 0.3571], ["H", 0.1667, 0.6667, 0.3342], ["H", 0.3333, 0.0, 0.3342], ["H", 0.1667, 0.1667, 0.3342], ["H", 0.3333, 0.5, 0.3342], ["H", 0.5, 0.8333, 0.3342], ["H", 0.5, 0.3333, 0.3342], ["H", 0.6667, 0.6667, 0.3342], ["H", 0.8333, 0.0, 0.3342], ["H", 0.6667, 0.1667, 0.3342], ["H", 0.8333, 0.5, 0.3342], ["H", 0.0, 0.8333, 0.3342], ["H", 0.0, 0.3333, 0.3342], ["Si", 0.9942, 0.4965, 0.9999], ["Si", 0.1657, 0.8317, 0.9967], ["Si", 0.9988, 0.9978, 0.0077], ["Si", 0.1586, 0.3327, 0.0014], ["Si", 0.337, 0.6699, 0.0002], ["Si", 0.3316, 0.1667, 0.9976], ["Si", 0.4974, 0.4953, 0.9985], ["Si", 0.6632, 0.8284, 0.0009], ["Si", 0.5038, 0.9994, 0.9998], ["Si", 0.6661, 0.3277, 0.9993], ["Si", 0.8316, 0.6691, 0.9981], ["Si", 0.8365, 0.1671, 0.0007], ["C", 0.1653, 0.666, 0.0123], ["C", 0.3336, 0.9992, 0.0107], ["C", 0.1654, 0.1674, 0.0134], ["C", 0.3308, 0.4974, 0.0124], ["C", 0.5012, 0.8345, 0.0152], ["C", 0.4985, 0.33, 0.0126], ["C", 0.6631, 0.6633, 0.0131], ["C", 0.8306, 0.9959, 0.0138], ["C", 0.6676, 0.1637, 0.0135], ["C", 0.83, 0.4998, 0.0129], ["C", 0.0022, 0.8325, 0.0132], ["C", 0.9974, 0.3335, 0.0151], ["Si", 0.1666, 0.6669, 0.053], ["Si", 0.3338, 0.9997, 0.0526], ["Si", 0.1672, 0.1673, 0.0545], ["Si", 0.3329, 0.4998, 0.0533], ["Si", 0.4998, 0.8334, 0.0544], ["Si", 0.5001, 0.3327, 0.053], ["Si", 0.6653, 0.665, 0.0533], ["Si", 0.832, 0.9989, 0.0548], ["Si", 0.6666, 0.1663, 0.0537], ["Si", 0.8321, 0.4999, 0.0531], ["Si", 0.0006, 0.8323, 0.0542], ["Si", 0.9995, 0.3342, 0.0544], ["C", 0.1667, 0.5, 0.0672], ["C", 0.3333, 0.8333, 0.0672], ["C", 0.1667, 1.0, 0.0672], ["C", 0.3333, 0.3333, 0.0672], ["C", 0.5, 0.6667, 0.0672], ["C", 0.5, 0.1667, 0.0672], ["C", 0.6667, 0.5, 0.0672], ["C", 0.8333, 0.8333, 0.0672], ["C", 0.6667, 1.0, 0.0672], ["C", 0.8333, 0.3333, 0.0672], ["C", 0.0, 0.6667, 0.0672], ["C", 0.0, 0.1667, 0.0672], ["Si", 0.1667, 0.5, 0.1077], ["Si", 0.3333, 0.8333, 0.1077], ["Si", 0.1667, 1.0, 0.1077], ["Si", 0.3333, 0.3333, 0.1077], ["Si", 0.5, 0.6667, 0.1077], ["Si", 0.5, 0.1667, 0.1077], ["Si", 0.6667, 0.5, 0.1077], ["Si", 0.8333, 0.8333, 0.1077], ["Si", 0.6667, 1.0, 0.1077], ["Si", 0.8333, 0.3333, 0.1077], ["Si", 0.0, 0.6667, 0.1077], ["Si", 0.0, 0.1667, 0.1077], ["C", 0.1667, 0.6667, 0.1211], ["C", 0.3333, 0.0, 0.1211], ["C", 0.1667, 0.1667, 0.1211], ["C", 0.3333, 0.5, 0.1211], ["C", 0.5, 0.8333, 0.1211], ["C", 0.5, 0.3333, 0.1211], ["C", 0.6667, 0.6667, 0.1211], ["C", 0.8333, 0.0, 0.1211], ["C", 0.6667, 0.1667, 0.1211], ["C", 0.8333, 0.5, 0.1211], ["C", 0.0, 0.8333, 0.1211], ["C", 0.0, 0.3333, 0.1211], ["Si", 0.1667, 0.6667, 0.1615], ["Si", 0.3333, 0.0, 0.1615], ["Si", 0.1667, 0.1667, 0.1615], ["Si", 0.3333, 0.5, 0.1615], ["Si", 0.5, 0.8333, 0.1615], ["Si", 0.5, 0.3333, 0.1615], ["Si", 0.6667, 0.6667, 0.1615], ["Si", 0.8333, 0.0, 0.1615], ["Si", 0.6667, 0.1667, 0.1615], ["Si", 0.8333, 0.5, 0.1615], ["Si", 0.0, 0.8333, 0.1615], ["Si", 0.0, 0.3333, 0.1615], ["C", 1.0, 0.5, 0.1748], ["C", 0.1667, 0.8333, 0.1748], ["C", 0.0, 0.0, 0.1748], ["C", 0.1667, 0.3333, 0.1748], ["C", 0.3333, 0.6667, 0.1748], ["C", 0.3333, 0.1667, 0.1748], ["C", 0.5, 0.5, 0.1748], ["C", 0.6667, 0.8333, 0.1748], ["C", 0.5, 1.0, 0.1748], ["C", 0.6667, 0.3333, 0.1748], ["C", 0.8333, 0.6667, 0.1748], ["C", 0.8333, 0.1667, 0.1748], ["Si", 1.0, 0.5, 0.2153], ["Si", 0.1667, 0.8333, 0.2153], ["Si", 0.0, 0.0, 0.2153], ["Si", 0.1667, 0.3333, 0.2153], ["Si", 0.3333, 0.6667, 0.2153], ["Si", 0.3333, 0.1667, 0.2153], ["Si", 0.5, 0.5, 0.2153], ["Si", 0.6667, 0.8333, 0.2153], ["Si", 0.5, 1.0, 0.2153], ["Si", 0.6667, 0.3333, 0.2153], ["Si", 0.8333, 0.6667, 0.2153], ["Si", 0.8333, 0.1667, 0.2153], ["C", 0.1667, 0.6667, 0.2288], ["C", 0.3333, 0.0, 0.2288], ["C", 0.1667, 0.1667, 0.2288], ["C", 0.3333, 0.5, 0.2288], ["C", 0.5, 0.8333, 0.2288], ["C", 0.5, 0.3333, 0.2288], ["C", 0.6667, 0.6667, 0.2288], ["C", 0.8333, 0.0, 0.2288], ["C", 0.6667, 0.1667, 0.2288], ["C", 0.8333, 0.5, 0.2288], ["C", 0.0, 0.8333, 0.2288], ["C", 0.0, 0.3333, 0.2288], ["H", 0.1667, 0.6667, 0.2517], ["H", 0.3333, 0.0, 0.2517], ["H", 0.1667, 0.1667, 0.2517], ["H", 0.3333, 0.5, 0.2517], ["H", 0.5, 0.8333, 0.2517], ["H", 0.5, 0.3333, 0.2517], ["H", 0.6667, 0.6667, 0.2517], ["H", 0.8333, 0.0, 0.2517], ["H", 0.6667, 0.1667, 0.2517], ["H", 0.8333, 0.5, 0.2517], ["H", 0.0, 0.8333, 0.2517], ["H", 0.0, 0.3333, 0.2517], ["N", 0.0714, 0.326, 0.8692], ["O", 0.9454, 0.4172, 0.6945], ["B", 0.3141, 0.6183, 0.8931], ["O", 0.3401, 0.6588, 0.6205], ["B", 0.983, 0.0988, 0.9133], ["N", 0.8353, 0.6921, 0.9628], ["N", 0.6346, 0.7407, 0.7329], ["B", 0.9717, 0.2959, 0.8458], ["O", 0.1251, 0.1227, 0.9086], ["N", 0.8517, 0.5728, 0.7109], ["Y", 0.026, 0.237, 0.7782], ["N", 0.8226, 0.1534, 0.7069], ["Y", 0.9706, 0.8363, 0.9301], ["B", 0.1767, 0.25, 0.6912], ["Y", 0.5953, 0.9139, 0.7568], ["B", 0.9311, 0.7265, 0.7139], ["Y", 0.3848, 0.948, 0.8681], ["O", 0.5638, 0.5711, 0.8354], ["N", 0.71, 0.5285, 0.7956], ["B", 0.1941, 0.0781, 0.7261], ["O", 0.046, 0.0137, 0.6207], ["B", 0.6928, 0.1657, 0.7131], ["N", 0.9734, 0.8316, 0.6916], ["O", 0.0965, 0.7235, 0.8065], ["O", 0.4312, 0.6373, 0.8769], ["N", 0.8654, 0.9616, 0.9072], ["N", 0.2692, 0.2204, 0.8446], ["B", 0.635, 0.5506, 0.8154], ["O", 0.9241, 0.846, 0.848], ["O", 0.2215, 0.0654, 0.803], ["O", 0.6157, 0.0205, 0.8859], ["O", 0.1438, 0.429, 0.7486], ["O", 0.6373, 0.8339, 0.9659], ["O", 0.1733, 0.3373, 0.6204], ["B", 0.422, 0.0291, 0.7355], ["O", 0.9995, 0.5125, 0.6223], ["O", 0.8291, 0.1659, 0.6214], ["N", 0.1142, 0.101, 0.701], ["Y", 0.3037, 0.3248, 0.9337], ["O", 0.1354, 0.6455, 0.7499], ["B", 0.5707, 0.4199, 0.6355], ["O", 0.7087, 0.308, 0.7142], ["B", 0.5299, 0.6341, 0.715], ["B", 0.4681, 0.4087, 0.6875], ["O", 0.669, 0.308, 0.9075], ["O", 0.1335, 0.3214, 0.9655], ["O", 0.1501, 0.8233, 0.9616], ["B", 0.6624, 0.0032, 0.8596], ["N", 0.0953, 0.3223, 0.6888], ["Y", 0.6808, 0.491, 0.9393], ["N", 0.9889, 0.2457, 0.92], ["B", 0.3607, 0.206, 0.8611], ["O", 0.5164, 0.9975, 0.62], ["B", 0.4808, 0.8737, 0.818], ["B", 0.8318, 0.4357, 0.7065], ["O", 0.3247, 0.325, 0.6843], ["B", 0.5753, 0.9259, 0.6339], ["Y", 0.8987, 0.5022, 0.8153], ["B", 0.0921, 0.361, 0.899], ["Y", 0.7095, 0.5794, 0.748], ["O", 0.8282, 0.0408, 0.7627], ["B", 0.9487, 0.2805, 0.6991], ["O", 0.1805, 0.8308, 0.6187], ["B", 0.5436, 0.293, 0.8968], ["O", 0.5401, 0.8893, 0.6615], ["Y", 0.0175, 0.0772, 0.8597], ["O", 0.8682, 0.332, 0.8423], ["B", 0.0885, 0.9728, 0.6834], ["Y", 0.1684, 0.8959, 0.7706], ["Y", 0.7166, 0.1498, 0.9282], ["Y", 0.1679, 0.634, 0.9408], ["B", 0.8906, 0.6135, 0.8875], ["N", 0.132, 0.8377, 0.8721], ["O", 0.8399, 0.6774, 0.6222], ["N", 0.1824, 0.9915, 0.6604], ["Y", 0.023, 0.7233, 0.6508], ["O", 0.6654, 0.31, 0.9648], ["O", 0.4944, 0.3828, 0.907], ["O", 0.5615, 0.4285, 0.6652], ["N", 0.305, 0.0418, 0.7221], ["Y", 0.0043, 0.3342, 0.643], ["O", 0.2108, 0.7365, 0.6801], ["B", 0.993, 0.2527, 0.9516], ["O", 0.9325, 0.7739, 0.743], ["O", 0.5644, 0.9895, 0.837], ["Y", 0.2985, 0.4593, 0.84], ["N", 0.2218, 0.4862, 0.9095], ["O", 0.9949, 0.2157, 0.8243], ["O", 0.9092, 0.6214, 0.8572], ["O", 0.3107, 0.146, 0.6197], ["O", 0.9919, 0.4856, 0.9655], ["O", 0.0139, 0.6175, 0.9015], ["O", 0.6364, 0.3538, 0.6225], ["O", 0.4015, 0.9629, 0.7622], ["Y", 0.3708, 0.9574, 0.6769], ["Y", 0.1927, 0.5707, 0.7089], ["B", 0.2549, 0.1973, 0.8122], ["O", 0.4244, 0.6341, 0.6977], ["B", 0.1442, 0.7275, 0.8877], ["N", 0.8607, 0.1697, 0.9652], ["O", 0.4914, 0.4825, 0.9636], ["O", 0.525, 0.9774, 0.9636], ["O", 0.5257, 0.8176, 0.7986], ["N", 0.5491, 0.0471, 0.7195], ["B", 0.9968, 0.7808, 0.8572], ["B", 0.5072, 0.833, 0.9627], ["B", 0.2034, 0.7024, 0.8173], ["O", 0.9668, 0.4263, 0.778], ["O", 0.5119, 0.4942, 0.621], ["O", 0.6411, 0.8507, 0.6209], ["N", 0.2798, 0.7375, 0.8941], ["O", 0.5294, 0.4944, 0.7121], ["N", 0.4512, 0.1821, 0.8765], ["N", 0.37, 0.7076, 0.9645], ["B", 0.1804, 0.05, 0.6333], ["O", 0.7657, 0.9715, 0.8535], ["N", 0.7999, 0.6505, 0.9013], ["Y", 0.6995, 0.7604, 0.8758], ["O", 0.1172, 0.0682, 0.7507], ["B", 0.0829, 0.5076, 0.7601], ["Y", 0.479, 0.6593, 0.6504], ["Y", 0.8901, 0.9644, 0.7252], ["O", 0.3085, 0.1715, 0.9637], ["O", 0.2629, 0.3153, 0.7986], ["O", 0.3354, 0.8313, 0.8241], ["O", 0.187, 0.5722, 0.8235]]}, "definitions": "The barrier for holes is the channel's valence edge less the insulator's, and that for electrons is the insulator's conduction edge less the channel's. By our own rule, the glass's valence edge passes over one filled level for every 20 anions, which in oxides usually puts it 0.2 to 0.7 eV under the highest, and with nitrogen can put it further. Its conduction edge passes over up to as many empty levels that are spread over fewer than ten atoms.", "run_times": ["r²SCAN and HSE06 on the channel's crystal (8 atoms): 8 s on 16 vCPUs (Intel Xeon).", "melt, quench and vibrations of the glass with PET-MAD, 6 runs (120 atoms): 2,911 to 3,081 s each on 4 vCPUs (AMD EPYC).", "r²SCAN relaxation of the glass in the DFT code, 6 runs (120 atoms): 282 to 682 s each on 16 vCPUs (Intel Xeon).", "levels of the glass in the DFT code, once with HSE06 and twice with dielectric-dependent PBE0, 6 runs (120 atoms): 299 to 639 s each on 16 vCPUs (Intel Xeon).", "melt and quench of the insulator on the channel with PET-MAD, 10 runs (294 atoms): 833 to 1,771 s each on 16 vCPUs (AMD EPYC, Intel Xeon).", "r²SCAN relaxation of the stack in the DFT code, 10 runs (390 atoms): 203 to 531 s each on 16 vCPUs (Intel Xeon)."]}